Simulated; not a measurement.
{"formula": "Zr2CuAl5", "space_group": "Pbam", "property": "plasma frequency and Fermi velocity", "method": {"name": "r²SCAN", "program": "The DFT code and BoltzTraP2 26.3.1", "known_error": "In our tests on 28 metals, its plasma frequencies missed the measured ones by 13% in the median and were mostly too high, most of all in the magnets Fe and FeSn, at 1.7 and 2.6 times the measured."}, "notes": ["BoltzTraP2 interpolated the bands from 360 irreducible k-points. The sums over the Fermi surface are at 300 K, without spin–orbit coupling. The plasma frequency is Drude's, unscreened. All electrons are taken to have one mean free path λ, which isn't calculated. Correlations that make electrons heavier are left out."], "values": {"plasma_frequency_eV": 4.82, "rms_fermi_velocity_1e5_m_per_s": 7.8, "resistivity_times_mean_free_path_1e-16_ohm_m2": 17.2, "lowest_plasma_frequency_eV": 4.78, "highest_plasma_frequency_eV": 4.86, "resistivity_times_mean_free_path_along_best_axis_1e-16_ohm_m2": 15.9, "resistivity_times_mean_free_path_along_worst_axis_1e-16_ohm_m2": 18.4}, "structure": {"cell": {"a": 5.721, "b": 11.412, "c": 4.058}, "sites": [["Zr", "4g", 0.2358, 0.3705, 0], ["Cu", "2b", 0, 0, 0.5], ["Al", "2d", 0, 0.5, 0.5], ["Al", "4g", 0.2323, 0.1181, 0], ["Al", "4h", 0.0062, 0.7568, 0.5]], "relaxed_in": "r²SCAN", "starting_structure": "a calculated one from the Alexandria database"}, "ground_state": {"method": "r²SCAN", "program": "dft", "energy_above_hull_meV_per_atom": 1, "magnetic_order": "none"}, "notes_on_the_results": {"notes": ["The plasma frequency is 4.86 eV along c, 4.83 along a and 4.78 along b, with a root mean square of 4.82. On their own k-mesh, these sums have 0.24 states per eV and atom at the Fermi level.", "The resistivity times λ is 15.9 × 10⁻¹⁶ Ω m² along c, 17.5 along b and 18.4 along a, with a harmonic mean of 17.2."]}, "run_times": {"this_property": ["r²SCAN single point with band energies, 5 runs (16 atoms, 180 k-points): from 15 s (bands at 150 k-points) to 30 s (bands at 320 k-points) on 16 vCPUs (AMD EPYC), summing to 1.8 min.", "BoltzTraP2, band interpolation and Boltzmann transport, 3 runs (16 atoms, 6 bands): from 8 s (64 irreducible k-points) to 9 s (150 irreducible k-points) on 4 vCPUs (AMD EPYC), summing to 25 s.", "Together these used 30 vCPU-minutes."]}}